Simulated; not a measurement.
{"formula": "BaSrMnSe3", "space_group": "Pnma", "property": "surface energy and band edges", "of": {"face": "(1 0 1)", "termination": "Mn, with 3 Se at 0.72 Å beneath it as cut"}, "method": {"name": "r²SCAN+rVV10 on a slab, with HSE06 for the band edges that are marked so", "program": "dft", "known_error": "Magnets with a gap are untested, and on ten faces of other crystals ionisation energies were on average 0.8 eV too low in r²SCAN and 0.4 eV off in HSE06, and up to 1.7 and 1.1 too low."}, "notes": ["The slab was started in the crystal's magnetic order, and no other was tried at the face.", "The moments are sizes, for each element's outermost atoms, however deep those lie. Each is within a sphere whose radius is about 0.4 of its atom's shortest bond, so a change in that bond at the face changes the value by that alone.", "The cut parts a slightly buckled plane of atoms, and a face that ends in the whole plane can have very different values.", "The cut breaks 7.0 Ba–Se (3.32 to 3.47 Å), 4.7 Sr–Se (3.18 to 3.19 Å) and 2.3 Mn–Se (2.49 Å) bonds per nm², for the two new faces together.", "The slab's atoms weren't shaken in DFT, so any distortion that orders the orbitals at the face may have been missed. In our tests with a U on six faces whose ions have a choice of orbitals, shaking lowered two surface energies, by 12 and 23%.", "The slab is bare and stoichiometric. A learned potential (PET-OMat) chose its cut and starting positions, from which r²SCAN+rVV10 relaxed it, with its middle held. A reconstruction may have been missed.", "The remaining notes are on the crystal's structure and ground state.", "Without a U, the gap in r²SCAN+rVV10 of a compound with moments on an open d shell can be several times too narrow.", "r²SCAN+rVV10 can choose the wrong magnetic order, or give one to a crystal that really has none."], "structure": {"cell": {"a": 8.972, "b": 4.302, "c": 17.705}, "sites": [["Ba", "4c", 0.2396, 0.25, 0.0408], ["Sr", "4c", 0.0774, 0.25, 0.7821], ["Mn", "4c", 0.1286, 0.25, 0.3639], ["Se", "4c", 0.0048, 0.25, 0.6016], ["Se", "4c", 0.1854, 0.25, 0.226], ["Se", "4c", 0.3823, 0.25, 0.4206]], "relaxed_in": "r²SCAN+rVV10", "starting_structure": "a calculated one from the Open Quantum Materials Database", "slab": {"atoms": 144, "thickness_A": 24.0, "surface_cell": {"a": 8.6, "b": 19.85, "gamma": 90.0}}}, "values": {"surface_energy_J_per_m2": 0.7, "ionisation_energy_eV": 5.0, "electron_affinity_eV": 3.15, "ionisation_energy_hse06_eV": 5.4, "electron_affinity_hse06_eV": 2.84, "gap_at_face_eV": 1.85, "tensile_surface_stress_averaged_over_directions_N_per_m": 0.5, "outer_atoms_move_out_from_slab_middle_A": {"Mn": -0.36}, "moment_within_spheres_of_topmost_atoms_μB": {"Mn": 4.17}, "their_moment_within_spheres_in_the_crystal_μB": {"Mn": 4.15}}, "ground_state": {"method": "r²SCAN+rVV10", "program": "dft", "energy_above_hull_meV_per_atom": 12, "magnetic_order": "antiferromagnetic"}, "notes_on_the_results": {"notes": ["Another cut of this face gives 0.66 J/m²."]}, "run_times": {"this_property": ["The learned potential PET-OMat, first guess at the structure, which DFT may not use (48 atoms): 8 s on 4 vCPUs (AMD EPYC).", "The learned potential PET-OMat, screening and relaxations of candidate slabs, 4 runs: from 63 s (at most 96 atoms, 1 face) to 5.7 min (at most 144 atoms, 7 faces) on 16 vCPUs, summing to 11 min.", "r²SCAN+rVV10 single point, 17 runs (spin-polarised): from 40 s (48 atoms, 18 k-points) to 13 min (144 atoms, 6 k-points, cell with vacuum) on 16 vCPUs (Intel Xeon), summing to 76 min.", "r²SCAN+rVV10 single point, 2 runs (144 atoms, 6 k-points, spin-polarised, cell with vacuum): 7.7 to 8.9 min each on 32 vCPUs (Intel Xeon).", "r²SCAN+rVV10 relaxation in a fixed cell, 10 runs (spin-polarised, cell with vacuum): from 89 s (48 atoms, 4 k-points, 4 steps) to 9.1 min (144 atoms, 2 k-points, 7 steps) on 16 vCPUs, summing to 41 min.", "r²SCAN+rVV10 single point with band energies, 5 runs (spin-polarised): from 31 s (48 atoms, 8 k-points, bands at 1 k-point) to 24 min (144 atoms, 6 k-points, bands at 11 k-points, cell with vacuum) on 16 vCPUs, summing to 52 min.", "r²SCAN+rVV10 single point with band energies, 2 runs (144 atoms, 6 k-points, bands at 14 k-points, spin-polarised, cell with vacuum): 23 to 30 min each on 32 vCPUs (Intel Xeon).", "HSE06 single point with band energies (48 atoms, 4 k-points, bands at 1 k-point, spin-polarised): 76 s on 32 vCPUs (AMD EPYC).", "HSE06 single point, 5 runs (spin-polarised, cell with vacuum): from 6.5 min (48 atoms, 4 k-points) to 30 min (96 atoms, 2 k-points) on 16 vCPUs (Intel Xeon), summing to 89 min.", "Together these used 110 vCPU-hours.", "These runs were for 5 cuts of its faces together."]}}